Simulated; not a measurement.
{"material": "amorphous HfO₂ on Si", "family": "amorphous oxides melted in DFT on cubic channels", "design": {"channel": "Si", "host": "Hf", "guest": null, "share": 0.5, "nitrogen": 0}, "what": "one periodic stack of amorphous HfO₂ and Si(001), with two interfaces", "formula": "Hf37O90Si88", "method": "A stack is periodic, with two abrupt interfaces on Si(001), and has no native oxide, interlayer, hydrogen or fixed charge. The insulator has just enough extra anions to take the electrons of the faces' cut bonds. The insulator was first melted and quenched between the faces by the learned potential PET-MAD. It was melted again by Langevin dynamics in r²SCAN (420 eV, Γ point, steps of 3 fs, every mass set to 25 u), for 3.6 ps at 4500 K, and cooled over 8.1 ps. The channel was held as the potential had left it, and its outer three planes were freed below 1100 K. Then r²SCAN relaxed it for up to about eight steps at one k-point, with the channel's inner planes held, and lined up the two sides by the potentials at their atoms. The insulator's edges are medians over 6 cells of the glass alone, which PET-MAD quenched and r²SCAN relaxed. They are from PBE0 with 1/ε∞ of exact exchange, in one snapshot of PET-MAD's zero-point and 300 K vibrations. The channel's edges are HSE06's at r²SCAN's lattice, with the valence edge raised as spin–orbit coupling raises r²SCAN's. The code is our DFT code, but for the channel's lattice and spin–orbit shift and the glass's ε∞, which are VASP's.", "check_against_measurements": {"summary": "This method failed its check, on eight pairs whose measured values were already known, all by internal photoemission in one group. The insulator's conduction edge over the channel's valence edge was 0.46 eV off about its mean miss (root mean square), where 0.35 was asked. The same stacks gave about 0.6 without the DFT melt, and one value for every pair would give 0.22. The edge lay 0.4 eV too low on silicon, on average, with ZrO₂'s 0.9 eV too low, and 0.4 eV too high on Ge and GaAs. Barriers for holes weren't scored. The channel's gap, which the barrier for electrons subtracts, is unchecked, as are the density, the permittivity and the bonds.", "properties": {}}, "caveats": ["The channel's faces keep much of the shape that the potential gave them. In trials, about three quarters of silicon's bonds to the insulator outlasted the DFT melt, and a third of Ge's and GaAs's. A silica-rich glass may melt only in part, as half or more of a silica layer's bonds outlasted it too.", "A stack has a gap if r²SCAN gives it over 0.3 eV at its one k-point. The others are averaged in, and the mean is unsound if they are the majority.", "By our own rule, a cell is partly crystallised if its cations' strongest Bragg peak is over half a perfect crystal's. Glassy ones have 0.15 to 0.4 of it, and some lie between.", "The hybrid's gaps of these glasses can miss those of real films by about 2 eV either way. Silica's is 9.9 eV against a measured 8.9 (Afanas'ev and Stesmans, 2000)."], "against_photoemission": "In this design's mean, the insulator's conduction edge over the channel's valence edge is 0.22 eV below the median of 3 series of measurements (whose values span 0.1 eV), and the barrier for holes is 0.84 eV above the median of 6 series of measurements (whose values span 0.6 eV). Without the DFT melt, the insulator's conduction edge over the channel's valence edge is 0.30 eV below the median of 3 series of measurements (whose values span 0.1 eV), and the barrier for holes is 0.92 eV above the median of 6 series of measurements (whose values span 0.6 eV).", "this_stack": {"electron_barrier_ev": 1.929, "hole_barrier_ev": 3.187, "r2scan_gap_at_one_k_point_ev": 0.606}, "mean_of_all_stacks": {"electron_barrier_ev": 1.695, "hole_barrier_ev": 3.421, "percent_with_a_gap": 100.0}, "partly_crystallised": false, "strongest_bragg_peak_of_the_cations": 0.365, "mean_atom_of_the_channel_faces": {"bonds_to_insulator_anions": 2.0, "bonds_to_insulator_cations": 0.0, "bonds_along_the_face": 0.0, "share_with_under_four_bonds": 0.0}, "largest_force_left_ev_angstrom": 0.079, "without_the_dft_melt": {"electron_barrier_ev": 1.595, "hole_barrier_ev": 3.52}, "share_of_face_bonds_that_outlasted_the_dft_melt": 0.91, "share_of_insulator_bonds_that_outlasted_it": 0.18, "oxygen_oxygen_bonds": 0, "structure_from_learned_potential": {"lattice_angstrom": [[10.88, 0.0, 0.0], [0.0, 10.88, 0.0], [0.0, 0.0, 30.249]], "sites_fractional": [["Si", 0.9723, 0.978, 0.4534], ["Si", 0.2764, 0.2638, 0.4538], ["Si", 0.0121, 0.5192, 0.4512], ["Si", 0.2276, 0.7167, 0.4496], ["Si", 0.5112, 0.0243, 0.4502], ["Si", 0.7219, 0.2258, 0.4553], ["Si", 0.4768, 0.4763, 0.4515], ["Si", 0.7629, 0.7623, 0.4455], ["Si", 0.1233, 0.3691, 0.4097], ["Si", 0.3763, 0.1299, 0.4036], ["Si", 0.1235, 0.8737, 0.4089], ["Si", 0.3705, 0.6151, 0.4044], ["Si", 0.6224, 0.3701, 0.4075], ["Si", 0.8667, 0.1212, 0.4082], ["Si", 0.6187, 0.8776, 0.4057], ["Si", 0.8752, 0.6221, 0.403], ["Si", 0.9974, 0.2466, 0.3629], ["Si", 0.2477, 0.9992, 0.3618], ["Si", 0.0013, 0.7522, 0.3601], ["Si", 0.2439, 0.4927, 0.3601], ["Si", 0.5015, 0.2514, 0.359], ["Si", 0.7475, 0.9986, 0.3601], ["Si", 0.4967, 0.7467, 0.3611], ["Si", 0.746, 0.4959, 0.3609], ["Si", 0.125, 0.125, 0.3147], ["Si", 0.375, 0.375, 0.3147], ["Si", 0.125, 0.625, 0.3147], ["Si", 0.375, 0.875, 0.3147], ["Si", 0.625, 0.125, 0.3147], ["Si", 0.875, 0.375, 0.3147], ["Si", 0.625, 0.625, 0.3147], ["Si", 0.875, 0.875, 0.3147], ["Si", 0.0, 0.0, 0.2698], ["Si", 0.25, 0.25, 0.2698], ["Si", 0.0, 0.5, 0.2698], ["Si", 0.25, 0.75, 0.2698], ["Si", 0.5, 0.0, 0.2698], ["Si", 0.75, 0.25, 0.2698], ["Si", 0.5, 0.5, 0.2698], ["Si", 0.75, 0.75, 0.2698], ["Si", 0.125, 0.375, 0.2248], ["Si", 0.375, 0.125, 0.2248], ["Si", 0.125, 0.875, 0.2248], ["Si", 0.375, 0.625, 0.2248], ["Si", 0.625, 0.375, 0.2248], ["Si", 0.875, 0.125, 0.2248], ["Si", 0.625, 0.875, 0.2248], ["Si", 0.875, 0.625, 0.2248], ["Si", 0.0, 0.25, 0.1798], ["Si", 0.25, 0.0, 0.1798], ["Si", 0.0, 0.75, 0.1798], ["Si", 0.25, 0.5, 0.1798], ["Si", 0.5, 0.25, 0.1798], ["Si", 0.75, 0.0, 0.1798], ["Si", 0.5, 0.75, 0.1798], ["Si", 0.75, 0.5, 0.1798], ["Si", 0.125, 0.125, 0.1349], ["Si", 0.375, 0.375, 0.1349], ["Si", 0.125, 0.625, 0.1349], ["Si", 0.375, 0.875, 0.1349], ["Si", 0.625, 0.125, 0.1349], ["Si", 0.875, 0.375, 0.1349], ["Si", 0.625, 0.625, 0.1349], ["Si", 0.875, 0.875, 0.1349], ["Si", 0.9952, 0.0019, 0.0903], ["Si", 0.253, 0.2508, 0.0884], ["Si", 0.0026, 0.4933, 0.0897], ["Si", 0.2549, 0.7491, 0.0908], ["Si", 0.5019, 0.9966, 0.0887], ["Si", 0.7515, 0.2503, 0.0893], ["Si", 0.5016, 0.4953, 0.0886], ["Si", 0.753, 0.7494, 0.0893], ["Si", 0.1277, 0.3738, 0.0416], ["Si", 0.3785, 0.123, 0.0435], ["Si", 0.1245, 0.875, 0.0496], ["Si", 0.3788, 0.6249, 0.0445], ["Si", 0.628, 0.3696, 0.0425], ["Si", 0.8778, 0.1309, 0.0428], ["Si", 0.6294, 0.8731, 0.0424], ["Si", 0.8748, 0.6155, 0.0461], ["Si", 0.0241, 0.2293, 0.995], ["Si", 0.2267, 0.0151, 0.0041], ["Si", 0.0207, 0.7279, 0.0076], ["Si", 0.2312, 0.5269, 0.9998], ["Si", 0.522, 0.226, 0.9972], ["Si", 0.7317, 0.0255, 0.9998], ["Si", 0.5293, 0.72, 0.9996], ["Si", 0.7382, 0.5105, 0.9977], ["Hf", 0.8932, 0.3626, 0.543], ["O", 0.4702, 0.5134, 0.5801], ["O", 0.9318, 0.5949, 0.8003], ["O", 0.4548, 0.2804, 0.6409], ["O", 0.2174, 0.1351, 0.6071], ["O", 0.137, 0.7819, 0.8057], ["O", 0.1465, 0.5909, 0.7309], ["O", 0.2974, 0.8243, 0.7384], ["O", 0.4076, 0.5743, 0.7841], ["O", 0.0445, 0.0364, 0.8141], ["O", 0.9747, 0.2438, 0.852], ["O", 0.0032, 0.0335, 0.5013], ["Hf", 0.7984, 0.6432, 0.8511], ["O", 0.507, 0.4822, 0.6862], ["O", 0.9253, 0.469, 0.599], ["Hf", 0.1312, 0.1351, 0.8656], ["Hf", 0.1314, 0.7642, 0.7132], ["Hf", 0.946, 0.1884, 0.7861], ["O", 0.7591, 0.6677, 0.5749], ["Hf", 0.5467, 0.7758, 0.8902], ["O", 0.6948, 0.9714, 0.6497], ["O", 0.0583, 0.6985, 0.6526], ["O", 0.8991, 0.0485, 0.6748], ["O", 0.2267, 0.4538, 0.652], ["O", 0.6447, 0.9658, 0.7399], ["Hf", 0.0867, 0.1038, 0.6617], ["O", 0.9533, 0.5352, 0.8836], ["Hf", 0.803, 0.9202, 0.7066], ["O", 0.7659, 0.7963, 0.8039], ["O", 0.2869, 0.4821, 0.9528], ["O", 0.4402, 0.9306, 0.6603], ["O", 0.4472, 0.0083, 0.5841], ["Hf", 0.2254, 0.8686, 0.9064], ["Hf", 0.3545, 0.8699, 0.5384], ["O", 0.6314, 0.1325, 0.8306], ["O", 0.5603, 0.707, 0.6293], ["Hf", 0.0918, 0.6188, 0.8486], ["O", 0.8085, 0.2412, 0.6004], ["O", 0.5467, 0.7524, 0.7204], ["O", 0.7941, 0.748, 0.6747], ["Hf", 0.4628, 0.933, 0.725], ["O", 0.791, 0.4572, 0.9519], ["O", 0.0209, 0.2833, 0.6656], ["O", 0.8409, 0.0179, 0.7727], ["Hf", 0.1196, 0.4278, 0.7047], ["O", 0.1401, 0.9156, 0.666], ["O", 0.2821, 0.9389, 0.9626], ["Hf", 0.3821, 0.1072, 0.638], ["O", 0.9477, 0.4813, 0.4976], ["O", 0.4675, 0.2824, 0.9517], ["O", 0.2207, 0.4869, 0.8438], ["Hf", 0.5576, 0.6665, 0.7801], ["O", 0.1512, 0.7075, 0.9003], ["Hf", 0.3098, 0.8672, 0.8076], ["O", 0.6189, 0.12, 0.4676], ["O", 0.2333, 0.1895, 0.4975], ["Hf", 0.8607, 0.4683, 0.7611], ["O", 0.2947, 0.7494, 0.4952], ["Hf", 0.1284, 0.1136, 0.5439], ["Hf", 0.565, 0.8833, 0.6115], ["Hf", 0.2432, 0.1621, 0.7538], ["O", 0.3557, 0.0256, 0.7734], ["O", 0.0112, 0.3535, 0.7617], ["O", 0.2566, 0.9886, 0.8555], ["O", 0.3756, 0.3722, 0.4677], ["Hf", 0.3973, 0.453, 0.6341], ["O", 0.2571, 0.1245, 0.6877], ["Hf", 0.8252, 0.0614, 0.6111], ["O", 0.7215, 0.7119, 0.4947], ["O", 0.7206, 0.263, 0.8922], ["O", 0.7871, 0.2987, 0.7838], ["O", 0.7868, 0.9921, 0.9495], ["Hf", 0.1304, 0.8342, 0.6059], ["O", 0.4574, 0.3693, 0.8552], ["Hf", 0.9596, 0.8776, 0.8015], ["O", 0.8131, 0.993, 0.863], ["O", 0.0634, 0.9739, 0.9043], ["O", 0.7457, 0.5173, 0.6462], ["O", 0.486, 0.7656, 0.9511], ["O", 0.228, 0.2328, 0.9085], ["O", 0.1849, 0.9366, 0.5504], ["O", 0.5414, 0.5411, 0.4934], ["O", 0.692, 0.5618, 0.7497], ["Hf", 0.6377, 0.3176, 0.8278], ["O", 0.9293, 0.4905, 0.6978], ["Hf", 0.3407, 0.4123, 0.8012], ["O", 0.1146, 0.624, 0.4631], ["O", 0.9479, 0.7716, 0.8581], ["Hf", 0.8328, 0.8055, 0.5377], ["O", 0.6312, 0.6136, 0.9886], ["O", 0.7736, 0.2813, 0.5014], ["O", 0.7429, 0.7559, 0.9025], ["Hf", 0.3487, 0.3582, 0.9113], ["O", 0.7458, 0.9394, 0.5678], ["O", 0.0706, 0.1284, 0.7364], ["Hf", 0.637, 0.629, 0.6809], ["O", 0.9688, 0.8361, 0.736], ["O", 0.8718, 0.8615, 0.4693], ["Hf", 0.8765, 0.372, 0.901], ["Hf", 0.6727, 0.9613, 0.8067], ["O", 0.1263, 0.6314, 0.9909], ["O", 0.6245, 0.1215, 0.9767], ["Hf", 0.8934, 0.6381, 0.6269], ["Hf", 0.8513, 0.3592, 0.6521], ["O", 0.4326, 0.9702, 0.4901], ["O", 0.0027, 0.0306, 0.5995], ["O", 0.292, 0.7718, 0.5947], ["O", 0.4836, 0.1275, 0.7054], ["O", 0.5205, 0.3327, 0.7731], ["O", 0.3682, 0.7865, 0.8671], ["O", 0.9721, 0.2756, 0.9475], ["O", 0.6034, 0.6475, 0.8454], ["O", 0.272, 0.3461, 0.7403], ["O", 0.5064, 0.85, 0.797], ["O", 0.7218, 0.2928, 0.693], ["Hf", 0.5837, 0.6243, 0.5496], ["Hf", 0.5483, 0.2971, 0.7076], ["O", 0.2299, 0.2299, 0.8161], ["O", 0.1251, 0.1183, 0.9885], ["O", 0.5754, 0.9503, 0.8779], ["O", 0.7539, 0.4578, 0.8471], ["O", 0.5268, 0.7938, 0.5506], ["Hf", 0.901, 0.8742, 0.9123], ["Hf", 0.6896, 0.0845, 0.8984], ["O", 0.0297, 0.2629, 0.5503], ["O", 0.9568, 0.7944, 0.966], ["O", 0.9732, 0.758, 0.5764]]}, "structure_after_r2scan_melt": {"lattice_angstrom": [[10.88, 0.0, 0.0], [0.0, 10.88, 0.0], [0.0, 0.0, 30.249]], "sites_fractional": [["Si", 0.9818, 0.9795, 0.4536], ["Si", 0.2709, 0.2757, 0.4531], ["Si", 0.0231, 0.5162, 0.4534], ["Si", 0.2307, 0.7213, 0.4472], ["Si", 0.5127, 0.0092, 0.4558], ["Si", 0.7191, 0.219, 0.4545], ["Si", 0.4906, 0.4699, 0.4564], ["Si", 0.7748, 0.7741, 0.452], ["Si", 0.1269, 0.3748, 0.4067], ["Si", 0.3738, 0.1252, 0.4094], ["Si", 0.1231, 0.8734, 0.4063], ["Si", 0.3835, 0.6173, 0.4088], ["Si", 0.627, 0.3659, 0.4082], ["Si", 0.8737, 0.1245, 0.4101], ["Si", 0.6239, 0.8745, 0.4083], ["Si", 0.8743, 0.6226, 0.4093], ["Si", 0.9973, 0.247, 0.3625], ["Si", 0.2518, 0.9999, 0.3619], ["Si", 0.9958, 0.747, 0.3604], ["Si", 0.2515, 0.4999, 0.3605], ["Si", 0.4965, 0.247, 0.3608], ["Si", 0.7485, 0.0015, 0.3614], ["Si", 0.5002, 0.7491, 0.3618], ["Si", 0.7504, 0.4985, 0.3628], ["Si", 0.125, 0.125, 0.3147], ["Si", 0.375, 0.375, 0.3147], ["Si", 0.125, 0.625, 0.3147], ["Si", 0.375, 0.875, 0.3147], ["Si", 0.625, 0.125, 0.3147], ["Si", 0.875, 0.375, 0.3147], ["Si", 0.625, 0.625, 0.3147], ["Si", 0.875, 0.875, 0.3147], ["Si", 0.0, 0.0, 0.2698], ["Si", 0.25, 0.25, 0.2698], ["Si", 0.0, 0.5, 0.2698], ["Si", 0.25, 0.75, 0.2698], ["Si", 0.5, 0.0, 0.2698], ["Si", 0.75, 0.25, 0.2698], ["Si", 0.5, 0.5, 0.2698], ["Si", 0.75, 0.75, 0.2698], ["Si", 0.125, 0.375, 0.2248], ["Si", 0.375, 0.125, 0.2248], ["Si", 0.125, 0.875, 0.2248], ["Si", 0.375, 0.625, 0.2248], ["Si", 0.625, 0.375, 0.2248], ["Si", 0.875, 0.125, 0.2248], ["Si", 0.625, 0.875, 0.2248], ["Si", 0.875, 0.625, 0.2248], ["Si", 0.0, 0.25, 0.1798], ["Si", 0.25, 0.0, 0.1798], ["Si", 0.0, 0.75, 0.1798], ["Si", 0.25, 0.5, 0.1798], ["Si", 0.5, 0.25, 0.1798], ["Si", 0.75, 0.0, 0.1798], ["Si", 0.5, 0.75, 0.1798], ["Si", 0.75, 0.5, 0.1798], ["Si", 0.125, 0.125, 0.1349], ["Si", 0.375, 0.375, 0.1349], ["Si", 0.125, 0.625, 0.1349], ["Si", 0.375, 0.875, 0.1349], ["Si", 0.625, 0.125, 0.1349], ["Si", 0.875, 0.375, 0.1349], ["Si", 0.625, 0.625, 0.1349], ["Si", 0.875, 0.875, 0.1349], ["Si", 0.001, 0.9991, 0.0878], ["Si", 0.2521, 0.2507, 0.0879], ["Si", 0.9945, 0.5011, 0.0876], ["Si", 0.2507, 0.7536, 0.0877], ["Si", 0.4965, 0.9988, 0.0856], ["Si", 0.7486, 0.2549, 0.089], ["Si", 0.4962, 0.5003, 0.0864], ["Si", 0.749, 0.755, 0.0879], ["Si", 0.1236, 0.3775, 0.0418], ["Si", 0.3754, 0.1307, 0.0397], ["Si", 0.1255, 0.8746, 0.0397], ["Si", 0.3761, 0.6265, 0.0391], ["Si", 0.6248, 0.3788, 0.0424], ["Si", 0.8711, 0.1279, 0.0433], ["Si", 0.6233, 0.876, 0.0389], ["Si", 0.876, 0.6332, 0.0412], ["Si", 0.0182, 0.2323, 0.9979], ["Si", 0.2331, 0.021, 0.9965], ["Si", 0.0157, 0.7384, 0.9914], ["Si", 0.2273, 0.5235, 0.9962], ["Si", 0.5234, 0.2388, 0.9952], ["Si", 0.7289, 0.028, 0.9949], ["Si", 0.5289, 0.7221, 0.9917], ["Si", 0.736, 0.5188, 0.9987], ["Hf", 0.6501, 0.3155, 0.5581], ["O", 0.4661, 0.7566, 0.8542], ["O", 0.3206, 0.4354, 0.6606], ["O", 0.2169, 0.1059, 0.7275], ["O", 0.7713, 0.9761, 0.6347], ["O", 0.6111, 0.9701, 0.7965], ["O", 0.369, 0.6981, 0.6693], ["O", 0.668, 0.2191, 0.7915], ["O", 0.1052, 0.8104, 0.7529], ["O", 0.1366, 0.6487, 0.6874], ["O", 0.0247, 0.6045, 0.7957], ["O", 0.0383, 0.0337, 0.4982], ["Hf", 0.6483, 0.4141, 0.8306], ["O", 0.0699, 0.5169, 0.6018], ["O", 0.2041, 0.2253, 0.4965], ["Hf", 0.1347, 0.8428, 0.8218], ["Hf", 0.9853, 0.6571, 0.7269], ["Hf", 0.6838, 0.0818, 0.7485], ["O", 0.7717, 0.4818, 0.5672], ["Hf", 0.6101, 0.6667, 0.8904], ["O", 0.1939, 0.9342, 0.6679], ["O", 0.2434, 0.7503, 0.592], ["O", 0.1787, 0.3272, 0.7974], ["O", 0.2307, 0.9733, 0.5621], ["O", 0.7317, 0.1733, 0.6898], ["Hf", 0.888, 0.1447, 0.6217], ["O", 0.9324, 0.2524, 0.7722], ["Hf", 0.608, 0.084, 0.6471], ["O", 0.0199, 0.0371, 0.5983], ["O", 0.0023, 0.5196, 0.8826], ["O", 0.4246, 0.0925, 0.8001], ["O", 0.4345, 0.1683, 0.6458], ["Hf", 0.0949, 0.1743, 0.9058], ["Hf", 0.3588, 0.8477, 0.5435], ["O", 0.9651, 0.8005, 0.8464], ["O", 0.6593, 0.6203, 0.8191], ["Hf", 0.1625, 0.5838, 0.901], ["O", 0.9692, 0.7862, 0.6086], ["O", 0.986, 0.456, 0.732], ["O", 0.7477, 0.536, 0.8866], ["Hf", 0.4111, 0.6019, 0.8119], ["O", 0.8111, 0.44, 0.9627], ["O", 0.5874, 0.4104, 0.6161], ["O", 0.7398, 0.4181, 0.7115], ["Hf", 0.9539, 0.4264, 0.5657], ["O", 0.8595, 0.033, 0.7581], ["O", 0.2863, 0.972, 0.9499], ["Hf", 0.353, 0.0336, 0.6858], ["O", 0.9846, 0.4672, 0.5021], ["O", 0.4675, 0.3018, 0.9511], ["O", 0.5246, 0.4787, 0.7769], ["Hf", 0.0187, 0.4111, 0.7969], ["O", 0.0238, 0.0233, 0.8823], ["Hf", 0.3667, 0.8822, 0.8991], ["O", 0.6226, 0.1097, 0.4661], ["O", 0.9696, 0.2451, 0.5674], ["Hf", 0.8819, 0.3116, 0.7086], ["O", 0.2839, 0.7708, 0.4943], ["Hf", 0.1257, 0.1339, 0.5462], ["Hf", 0.5276, 0.7512, 0.6439], ["Hf", 0.0355, 0.9972, 0.7244], ["O", 0.7528, 0.7739, 0.8801], ["O", 0.2848, 0.7424, 0.7975], ["O", 0.9884, 0.2614, 0.8592], ["O", 0.3772, 0.3743, 0.4674], ["Hf", 0.3737, 0.3245, 0.6019], ["O", 0.9429, 0.8533, 0.6974], ["Hf", 0.8298, 0.7973, 0.6485], ["O", 0.7207, 0.7218, 0.4998], ["O", 0.5046, 0.9911, 0.8816], ["O", 0.2808, 0.5113, 0.8577], ["O", 0.7876, 0.9796, 0.9492], ["Hf", 0.2689, 0.732, 0.7262], ["O", 0.2853, 0.942, 0.8427], ["Hf", 0.8551, 0.6444, 0.8316], ["O", 0.8258, 0.7005, 0.7674], ["O", 0.206, 0.7545, 0.8864], ["O", 0.5006, 0.7327, 0.7661], ["O", 0.4847, 0.7624, 0.9404], ["O", 0.981, 0.278, 0.9474], ["O", 0.4782, 0.9279, 0.6388], ["O", 0.5551, 0.5115, 0.5044], ["O", 0.5399, 0.0437, 0.7087], ["Hf", 0.2948, 0.2039, 0.7756], ["O", 0.8676, 0.3475, 0.6398], ["Hf", 0.9256, 0.1116, 0.8177], ["O", 0.127, 0.621, 0.4626], ["O", 0.3983, 0.2881, 0.735], ["Hf", 0.6538, 0.6616, 0.7426], ["O", 0.6342, 0.6182, 0.972], ["O", 0.7465, 0.2825, 0.5023], ["O", 0.3214, 0.5618, 0.7486], ["Hf", 0.8577, 0.3906, 0.9008], ["O", 0.7089, 0.1777, 0.5971], ["O", 0.0742, 0.0151, 0.7952], ["Hf", 0.2312, 0.5806, 0.6225], ["O", 0.6558, 0.7923, 0.6922], ["O", 0.8776, 0.8735, 0.4669], ["Hf", 0.3869, 0.3652, 0.8966], ["Hf", 0.4355, 0.9022, 0.7969], ["O", 0.1203, 0.6262, 0.9759], ["O", 0.6232, 0.1317, 0.9825], ["Hf", 0.1229, 0.8846, 0.61], ["Hf", 0.7253, 0.4917, 0.6493], ["O", 0.4607, 0.9532, 0.5027], ["O", 0.6936, 0.6704, 0.6155], ["O", 0.5749, 0.5678, 0.6882], ["O", 0.2204, 0.2392, 0.5896], ["O", 0.8396, 0.4496, 0.8187], ["O", 0.2713, 0.478, 0.9457], ["O", 0.2499, 0.2466, 0.8898], ["O", 0.4968, 0.2831, 0.8518], ["O", 0.3546, 0.9015, 0.7353], ["O", 0.9714, 0.1371, 0.6834], ["O", 0.334, 0.493, 0.5798], ["Hf", 0.6421, 0.6276, 0.5459], ["Hf", 0.4291, 0.4546, 0.713], ["O", 0.5106, 0.5105, 0.871], ["O", 0.123, 0.1267, 0.9777], ["O", 0.7228, 0.289, 0.8756], ["O", 0.79, 0.0437, 0.8551], ["O", 0.5026, 0.7369, 0.5708], ["Hf", 0.8742, 0.9035, 0.8981], ["Hf", 0.5979, 0.117, 0.8462], ["O", 0.8479, 0.6265, 0.6807], ["O", 0.9636, 0.7952, 0.946], ["O", 0.4828, 0.2674, 0.5533]]}, "structure_after_r2scan": {"lattice_angstrom": [[10.88, 0.0, 0.0], [0.0, 10.88, 0.0], [0.0, 0.0, 30.249]], "sites_fractional": [["Si", 0.9798, 0.9768, 0.4541], ["Si", 0.2708, 0.2706, 0.4534], ["Si", 0.0222, 0.5133, 0.4538], ["Si", 0.2281, 0.7205, 0.4486], ["Si", 0.5135, 0.0083, 0.4561], ["Si", 0.7175, 0.2221, 0.4549], ["Si", 0.4846, 0.4721, 0.4569], ["Si", 0.7722, 0.7692, 0.4534], ["Si", 0.1267, 0.3724, 0.4073], ["Si", 0.3741, 0.121, 0.4097], ["Si", 0.1226, 0.8724, 0.4073], ["Si", 0.3806, 0.6176, 0.4085], ["Si", 0.6215, 0.3684, 0.4081], ["Si", 0.8722, 0.1232, 0.4103], ["Si", 0.6235, 0.8717, 0.4088], ["Si", 0.8739, 0.6194, 0.4094], ["Si", 0.9976, 0.2478, 0.3624], ["Si", 0.2489, 0.9991, 0.362], ["Si", 0.9974, 0.7468, 0.3613], ["Si", 0.2508, 0.4982, 0.361], ["Si", 0.4966, 0.2462, 0.3612], ["Si", 0.7486, 0.9996, 0.3619], ["Si", 0.5001, 0.7477, 0.3619], ["Si", 0.7476, 0.497, 0.3624], ["Si", 0.125, 0.125, 0.3147], ["Si", 0.375, 0.375, 0.3147], ["Si", 0.125, 0.625, 0.3147], ["Si", 0.375, 0.875, 0.3147], ["Si", 0.625, 0.125, 0.3147], ["Si", 0.875, 0.375, 0.3147], ["Si", 0.625, 0.625, 0.3147], ["Si", 0.875, 0.875, 0.3147], ["Si", 0.0, 0.0, 0.2698], ["Si", 0.25, 0.25, 0.2698], ["Si", 0.0, 0.5, 0.2698], ["Si", 0.25, 0.75, 0.2698], ["Si", 0.5, 0.0, 0.2698], ["Si", 0.75, 0.25, 0.2698], ["Si", 0.5, 0.5, 0.2698], ["Si", 0.75, 0.75, 0.2698], ["Si", 0.125, 0.375, 0.2248], ["Si", 0.375, 0.125, 0.2248], ["Si", 0.125, 0.875, 0.2248], ["Si", 0.375, 0.625, 0.2248], ["Si", 0.625, 0.375, 0.2248], ["Si", 0.875, 0.125, 0.2248], ["Si", 0.625, 0.875, 0.2248], ["Si", 0.875, 0.625, 0.2248], ["Si", 0.0, 0.25, 0.1798], ["Si", 0.25, 0.0, 0.1798], ["Si", 0.0, 0.75, 0.1798], ["Si", 0.25, 0.5, 0.1798], ["Si", 0.5, 0.25, 0.1798], ["Si", 0.75, 0.0, 0.1798], ["Si", 0.5, 0.75, 0.1798], ["Si", 0.75, 0.5, 0.1798], ["Si", 0.125, 0.125, 0.1349], ["Si", 0.375, 0.375, 0.1349], ["Si", 0.125, 0.625, 0.1349], ["Si", 0.375, 0.875, 0.1349], ["Si", 0.625, 0.125, 0.1349], ["Si", 0.875, 0.375, 0.1349], ["Si", 0.625, 0.625, 0.1349], ["Si", 0.875, 0.875, 0.1349], ["Si", 0.9986, 0.9996, 0.0878], ["Si", 0.2514, 0.2524, 0.0879], ["Si", 0.9976, 0.5018, 0.0877], ["Si", 0.2527, 0.7524, 0.0871], ["Si", 0.4979, 0.9982, 0.0866], ["Si", 0.7506, 0.2538, 0.0888], ["Si", 0.497, 0.5005, 0.0884], ["Si", 0.7511, 0.7536, 0.0873], ["Si", 0.1263, 0.3794, 0.041], ["Si", 0.3768, 0.1313, 0.0405], ["Si", 0.126, 0.8774, 0.0408], ["Si", 0.3799, 0.6278, 0.039], ["Si", 0.624, 0.379, 0.0434], ["Si", 0.8733, 0.128, 0.0419], ["Si", 0.6275, 0.8766, 0.0383], ["Si", 0.8781, 0.6316, 0.0406], ["Si", 0.02, 0.2328, 0.9976], ["Si", 0.2334, 0.0223, 0.9965], ["Si", 0.02, 0.7396, 0.9929], ["Si", 0.23, 0.5258, 0.9953], ["Si", 0.5223, 0.2405, 0.9954], ["Si", 0.7288, 0.031, 0.9946], ["Si", 0.5338, 0.7218, 0.9919], ["Si", 0.7386, 0.5139, 0.9985], ["Hf", 0.6473, 0.31, 0.5597], ["O", 0.473, 0.7583, 0.8545], ["O", 0.3206, 0.4285, 0.6626], ["O", 0.2292, 0.1094, 0.7251], ["O", 0.7705, 0.9697, 0.6341], ["O", 0.618, 0.9655, 0.7988], ["O", 0.3724, 0.6849, 0.6713], ["O", 0.6795, 0.211, 0.7918], ["O", 0.1056, 0.8093, 0.7544], ["O", 0.1394, 0.6463, 0.6892], ["O", 0.0291, 0.5921, 0.7955], ["O", 0.0339, 0.0309, 0.4993], ["Hf", 0.6513, 0.4158, 0.832], ["O", 0.0715, 0.5076, 0.601], ["O", 0.2071, 0.2169, 0.4973], ["Hf", 0.1402, 0.8467, 0.8225], ["Hf", 0.985, 0.6466, 0.7278], ["Hf", 0.6869, 0.0752, 0.7494], ["O", 0.7693, 0.4805, 0.5687], ["Hf", 0.6141, 0.6678, 0.8908], ["O", 0.1894, 0.9288, 0.6698], ["O", 0.2447, 0.7432, 0.5937], ["O", 0.1871, 0.3212, 0.7971], ["O", 0.2309, 0.9674, 0.5635], ["O", 0.7378, 0.1623, 0.6897], ["Hf", 0.8882, 0.1375, 0.6222], ["O", 0.9375, 0.2466, 0.7713], ["Hf", 0.6108, 0.0766, 0.6476], ["O", 0.0184, 0.0293, 0.5979], ["O", 0.9984, 0.5259, 0.8838], ["O", 0.4318, 0.0948, 0.8022], ["O", 0.438, 0.1615, 0.6452], ["Hf", 0.0988, 0.1749, 0.9043], ["Hf", 0.3618, 0.8439, 0.5444], ["O", 0.9744, 0.794, 0.8477], ["O", 0.6704, 0.6255, 0.8214], ["Hf", 0.1643, 0.5908, 0.8999], ["O", 0.9673, 0.7793, 0.6077], ["O", 0.9923, 0.4472, 0.7302], ["O", 0.744, 0.5268, 0.887], ["Hf", 0.4146, 0.6046, 0.8129], ["O", 0.8109, 0.4322, 0.9626], ["O", 0.5866, 0.4034, 0.6173], ["O", 0.7403, 0.4112, 0.711], ["Hf", 0.9521, 0.4221, 0.5652], ["O", 0.8658, 0.0212, 0.7591], ["O", 0.2883, 0.9677, 0.9505], ["Hf", 0.3545, 0.0254, 0.6844], ["O", 0.9817, 0.4625, 0.5026], ["O", 0.4691, 0.3086, 0.9513], ["O", 0.5432, 0.489, 0.7768], ["Hf", 0.0239, 0.4021, 0.7958], ["O", 0.032, 0.0198, 0.8795], ["Hf", 0.3746, 0.8836, 0.9001], ["O", 0.6193, 0.1115, 0.4671], ["O", 0.9694, 0.2399, 0.5681], ["Hf", 0.8838, 0.3035, 0.7078], ["O", 0.287, 0.7635, 0.4957], ["Hf", 0.1253, 0.1288, 0.5475], ["Hf", 0.5317, 0.7432, 0.6462], ["Hf", 0.039, 0.9886, 0.724], ["O", 0.7628, 0.7687, 0.8836], ["O", 0.2878, 0.7431, 0.7988], ["O", 0.9922, 0.2621, 0.8587], ["O", 0.3742, 0.3746, 0.4676], ["Hf", 0.3731, 0.3168, 0.6035], ["O", 0.9456, 0.8466, 0.6968], ["Hf", 0.8302, 0.7935, 0.6491], ["O", 0.7198, 0.7181, 0.5017], ["O", 0.5081, 0.0001, 0.8848], ["O", 0.2832, 0.5147, 0.8576], ["O", 0.7935, 0.9839, 0.9497], ["Hf", 0.2707, 0.7301, 0.7273], ["O", 0.2934, 0.9423, 0.8432], ["Hf", 0.8632, 0.6384, 0.8334], ["O", 0.8297, 0.6892, 0.7674], ["O", 0.2114, 0.7588, 0.8871], ["O", 0.5058, 0.733, 0.7681], ["O", 0.4907, 0.7609, 0.9407], ["O", 0.9852, 0.2758, 0.9456], ["O", 0.4838, 0.9215, 0.6393], ["O", 0.5506, 0.5128, 0.505], ["O", 0.5392, 0.0432, 0.7102], ["Hf", 0.3078, 0.2037, 0.7738], ["O", 0.8693, 0.3446, 0.6401], ["Hf", 0.9304, 0.1059, 0.8172], ["O", 0.1231, 0.6215, 0.4632], ["O", 0.4186, 0.2939, 0.7371], ["Hf", 0.6557, 0.6516, 0.7461], ["O", 0.6389, 0.6163, 0.9731], ["O", 0.7434, 0.2857, 0.5028], ["O", 0.3243, 0.559, 0.7519], ["Hf", 0.8626, 0.3866, 0.9006], ["O", 0.7073, 0.1732, 0.5978], ["O", 0.0814, 0.016, 0.7933], ["Hf", 0.2307, 0.5719, 0.6239], ["O", 0.6593, 0.7862, 0.6942], ["O", 0.8759, 0.8715, 0.4665], ["Hf", 0.3901, 0.3691, 0.8958], ["Hf", 0.4414, 0.9024, 0.798], ["O", 0.1247, 0.63, 0.975], ["O", 0.624, 0.1347, 0.9814], ["Hf", 0.12, 0.8754, 0.6104], ["Hf", 0.7281, 0.4859, 0.6496], ["O", 0.4621, 0.9489, 0.5024], ["O", 0.6933, 0.6691, 0.6156], ["O", 0.578, 0.5661, 0.6885], ["O", 0.2246, 0.2268, 0.5911], ["O", 0.843, 0.4434, 0.8202], ["O", 0.2727, 0.4854, 0.9443], ["O", 0.256, 0.2462, 0.8917], ["O", 0.5023, 0.2871, 0.852], ["O", 0.3585, 0.8999, 0.7364], ["O", 0.9769, 0.1332, 0.6829], ["O", 0.3312, 0.4861, 0.5816], ["Hf", 0.6399, 0.6244, 0.5472], ["Hf", 0.4317, 0.4587, 0.7127], ["O", 0.5114, 0.514, 0.87], ["O", 0.1253, 0.1265, 0.977], ["O", 0.7265, 0.2821, 0.876], ["O", 0.7951, 0.038, 0.8561], ["O", 0.5026, 0.7342, 0.5724], ["Hf", 0.8822, 0.9024, 0.8994], ["Hf", 0.6059, 0.1183, 0.8475], ["O", 0.8526, 0.6189, 0.6798], ["O", 0.9721, 0.7992, 0.9472], ["O", 0.4814, 0.2617, 0.5537]]}, "definitions": "The barrier for holes is the channel's valence edge less the insulator's, and that for electrons is the insulator's conduction edge less the channel's. By our own rule, the glass's valence edge passes over one filled level for every 20 anions, which in oxides usually puts it 0.2 to 0.7 eV under the highest, and with nitrogen can put it further. Its conduction edge passes over up to as many empty levels that are spread over fewer than ten atoms.", "run_times": ["r²SCAN and HSE06 on the channel's crystal in our DFT code (8 atoms): 26 s on 16 vCPUs (Intel Xeon).", "melt, quench and vibrations of the glass with PET-MAD, 6 runs (99 atoms): 858 to 1,550 s each on 4 vCPUs (AMD EPYC, Intel Xeon).", "r²SCAN relaxation of the glass in our DFT code, 6 runs (99 atoms): 121 to 575 s each on 16 vCPUs (AMD EPYC, Intel Xeon).", "levels of the glass in our DFT code, once with HSE06 and twice with dielectric-dependent PBE0, 6 runs (99 atoms): 457 to 883 s each on 16 vCPUs (AMD EPYC, Intel Xeon).", "melt and quench of the insulator on the channel with PET-MAD, 10 runs (215 atoms): 598 to 1,640 s each on 16 vCPUs (AMD EPYC, Intel Xeon).", "r²SCAN dynamics of the stack in our DFT code, 390 runs (215 atoms): 510 to 4,193 s each on 16 vCPUs (AMD EPYC, Intel Xeon).", "r²SCAN relaxation of the stack in our DFT code, 20 runs (215 atoms): 111 to 250 s each on 16 vCPUs (AMD EPYC, Intel Xeon)."]}